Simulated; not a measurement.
{"formula": "SrFeIrO5", "space_group": "P-1", "property": "orbital make-up of the electronic states", "method": {"name": "r²SCAN+U (U = 2.5 eV on Fe), with Löwdin's projections of the states", "program": "our DFT code", "known_error": "In our tests on eleven compounds of Cr to Ni, VASP's U, which acts on other orbitals than our DFT code's, gave the d states 1 to 9 points more of the valence edge, in one made the lowest empty state another band's, and moved the d states' centre up by up to 0.4 eV and the anion's p down by up to 0.6 in the five where those were compared, while another choice of orbitals often changes a share by 10 to 60% of itself."}, "notes": ["Our DFT code projects the states on free atoms' orbitals, made orthogonal by Löwdin's method, and our own script averages over energy, so counts and shares are approximate.", "A shell's centre is the mean energy of the middle 80% of its filled states, over all its element's atoms, and its marks are the means around their 10% and 90% points. Its count includes its share of the bonds, so a formally empty shell has one too.", "What a shell has below the lowest energy that is counted, as in the 2s bands of N, O and F, is left out, so its count can be short.", "Energies are from the valence-band top, and states are counted down to −12 eV. A shell may have gaps between its marks, so its centre is a mean and needn't be a level. Weight in a distant band can pull a mark far out, and the centre too.", "The U lowers the filled states of the shell that it acts on and raises the empty ones, so these figures depend on its size.", "The shares of the highest filled and the lowest empty state are means over any states that are degenerate with them. Those within 0.3 eV can differ, since a flatter band nearby can outweigh that state.", "The rest of the states lies in shells that aren't named, such as most elements' outer s, or in no orbital, as between the atoms. Most metals' empty p shells aren't projected on, so their neighbours' counts and shares take in part of that weight.", "The empty d shell of Sr is projected on for the shares, and not for the counts.", "The d shell of Sr is wide enough to take in part of the neighbours' states, so its weight in the filled states can be too high.", "These states are calculated without spin–orbit coupling, which would split Ir 5d.", "The remaining notes are on the crystal's structure and ground state.", "The magnetic orders were compared without spin–orbit coupling, which is strong on Ir, and can change which is lowest.", "r²SCAN+U can choose the wrong magnetic order, or give one to a crystal that really has none."], "caution": "The crystal's structure or ground state is in some doubt; see the notes after the results.", "values": {"filled_shells": {"Fe 3d": {"electrons_per_atom": 5.8, "centre_eV": -6.0, "lower_mark_eV": -7.8, "upper_mark_eV": -2.2}, "Ir 5d": {"electrons_per_atom": 6.3, "centre_eV": -4.41, "lower_mark_eV": -7.4, "upper_mark_eV": -0.4}, "O 2p": {"electrons_per_atom": 5.0, "centre_eV": -3.77, "lower_mark_eV": -6.9, "upper_mark_eV": -1.5}}, "shares_within_0.3_eV_of_the_valence_band_top_percent": {"Ir 5d": 51, "O 2p": 42, "Fe 3d": 3, "Sr 4d": 1, "the rest": 3}, "shares_within_0.3_eV_of_the_conduction_band_bottom_percent": {"Ir 5d": 53, "O 2p": 37, "Fe 3d": 5, "Sr 4d": 1, "the rest": 3}, "shares_of_the_highest_filled_state_percent": {"Ir 5d": 50, "O 2p": 44, "Fe 3d": 2, "Sr 4d": 1, "the rest": 3}, "shares_of_the_lowest_empty_state_percent": {"Ir 5d": 56, "O 2p": 36, "Fe 3d": 2, "Sr 4d": 2, "the rest": 5}}, "structure": {"cell": {"a": 5.641, "b": 5.887, "c": 7.276, "alpha": 106.31, "beta": 100.65, "gamma": 108.7}, "sites": [["Sr", "2i", 0.3462, 0.6794, 0.2176], ["Fe", "2i", 0.3069, 0.6813, 0.7291], ["Ir", "1a", 0, 0, 0], ["Ir", "1b", 0, 0, 0.5], ["O", "2i", 0.0635, 0.9176, 0.2401], ["O", "2i", 0.0806, 0.692, 0.8846], ["O", "2i", 0.2534, 0.3444, 0.579], ["O", "2i", 0.2852, 0.8807, 0.5755], ["O", "2i", 0.3678, 0.2235, 0.0741]], "relaxed_in": "r²SCAN+U (U = 2.5 eV on Fe)", "starting_structure": "a calculated one from the Alexandria database"}, "ground_state": {"method": "r²SCAN+U", "program": "our DFT code", "energy_above_hull_meV_per_atom": 33, "magnetic_order": "antiferromagnetic"}, "notes_on_the_results": {"notes": ["The remaining notes are on the crystal's structure and ground state.", "The crystal's relaxation began in space group C2/c with 16 atoms in the primitive cell, and didn't keep that symmetry.", "The electrons with a U may settle in several states, and this is the lowest that a search found in this cell.", "The ground state's band edges weren't searched for again with spin–orbit coupling, so its gap with that may be too wide.", "The crystal has moments on Ir, which has no U, and in our tests on such compounds so narrow a gap in r²SCAN+U was typically a seventh of HSE06's."]}, "run_times": {"this_property": ["Our DFT code, r²SCAN+U single point with density of states, 2 runs (32 atoms, 75 k-points, 540-point k-mesh for the density of states, spin-polarised): 5.8 to 6.0 min each on 16 vCPUs (AMD EPYC).", "Of these, the runs added for the analysis of the shells (methods run: r²SCAN+U) used 94 vCPU-minutes.", "Of these, the runs added for the analysis of the band edges (methods run: r²SCAN+U) used 96 vCPU-minutes.", "A calculation may also rest on runs that weren't added for it."]}}